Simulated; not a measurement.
{"formula": "Tl2NpI4Br2", "space_group": "C2/m", "property": "altermagnetism and spin splitting", "method": {"name": "r²SCAN+U (U = 1 eV on Np)", "program": "dft", "known_error": "Its classing of a given order agreed with a second analysis for all 137 antiferromagnets in our tests, so it is as sure as the calculated order and structure."}, "notes": ["In the calculated order, spins are opposed in half of the Np–Np pairs at 7.94 Å and in half at 8.11 Å. The real crystal's pattern can be another.", "The values leave out spin–orbit coupling.", "The remaining notes are on the crystal's structure and ground state.", "The moments on neptunium are the spins alone, without the orbital moment, which opposes the spin and is usually as large or larger. The real moments on neptunium, and their order, may be quite different, or they may vanish.", "r²SCAN+U can choose the wrong magnetic order, or give one to a crystal that really has none."], "values": {"is_altermagnet": false, "largest_spin_moment_within_a_sphere_μB": 3.04}, "structure": {"cell": {"a": 13.547, "b": 8.287, "c": 8.238, "beta": 125.72}, "sites": [["Tl", "4i", 0.2375, 0, 0.7218], ["Np", "2a", 0, 0, 0], ["I", "8j", 0.0514, 0.2538, 0.3024], ["Br", "4i", 0.2405, 0, 0.1429]], "relaxed_in": "r²SCAN+U (U = 1 eV on Np)", "starting_structure": "a calculated one from the Alexandria database"}, "ground_state": {"method": "r²SCAN+U", "program": "dft", "energy_above_hull_meV_per_atom": 38, "magnetic_order": "antiferromagnetic"}, "notes_on_the_results": {"notes": ["It isn't an altermagnet, since a translation takes one spin's atoms to the other's, which makes the two spins' bands the same at every k-point. None of the orders that were searched is one.", "The remaining notes are on the crystal's structure and ground state.", "The spins lie 7.9 Å or more apart and hardly couple, so they would be paramagnetic at all but the lowest temperatures."]}}